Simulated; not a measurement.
{"formula": "In2CrTiF8", "space_group": "P-1", "property": "magnetic ground state among collinear orders", "method": {"name": "r²SCAN+U+rVV10 (U = 1 eV on Cr and 1.4 eV on Ti)", "program": "dft", "known_error": "On oxides and halides with a U in our tests, it told rightly whether a magnet has a net moment or is an antiferromagnet in 158 of 184, missed measured ordered moments by 0.3 μB on average, and gave an order to 10 of 11 that really have none. Its competing phases and elements may have used one too. Put on one zero, their energies agreed within 0.13 meV per atom in nine of ten, but about one magnetic run in fifty ended in another state."}, "notes": ["The moments are spins alone, and a site's is that within a sphere whose radius is about 0.4 of its atom's shortest bond.", "In our tests on five chlorides and bromides, the gap in r²SCAN with a U was up to 1.5 eV too narrow. We have tested no fluoride, whose gap may be several eV too narrow."], "caution": "Some of these results are doubtful; see the notes after them.", "values": {"magnetic_order": "antiferromagnetic", "kind_of_order_is_decided_in_this_method": true, "net_moment_μB_per_formula_unit": 0.0, "site_moments_μB": {"Cr": [2.41, -2.41], "Ti": [0.69, -0.69]}, "list_of_orders": [{"order": "the ground state's order (spins opposed in none of the Cr–Ti pairs at 3.69 Å, all at 3.71 Å, none at 6.33 Å, none of the Cr–Cr pairs at 7.06 Å and all at 7.09 Å)", "energy_meV_per_magnetic_atom": -3.6}, {"order": "spins opposed in none of the Cr–Ti pairs at 3.69 Å, all at 3.71 Å, all at 6.33 Å, all of the Cr–Cr pairs at 7.06 Å and none at 7.09 Å", "energy_meV_per_magnetic_atom": -3.6}, {"order": "parallel spins", "energy_meV_per_magnetic_atom": 0}, {"order": "spins opposed in all of the Cr–Ti pairs at 3.69 Å, all at 3.71 Å, none at 6.33 Å, all of the Cr–Cr pairs at 7.06 Å and all at 7.09 Å", "energy_meV_per_magnetic_atom": 2.9}, {"order": "Cr opposed to Ti (spins opposed in all of the Cr–Ti pairs at 3.69 Å, all at 3.71 Å, all at 6.33 Å, none of the Cr–Cr pairs at 7.06 Å and none at 7.09 Å)", "energy_meV_per_magnetic_atom": 3.0}]}, "structure": {"cell": {"a": 5.033, "b": 7.09, "c": 5.421, "alpha": 106.63, "beta": 89.7, "gamma": 111.28}, "sites": [["In", "2i", 0.2744, 0.4983, 0.2421], ["Cr", "1d", 0.5, 0, 0], ["Ti", "1b", 0, 0, 0.5], ["F", "2i", 0.2162, 0.7213, 0.9373], ["F", "2i", -0.0047, 0.7203, 0.4334], ["F", "2i", 0.3666, 0.0867, 0.3315], ["F", "2i", 0.2366, 0.0831, 0.8422]], "relaxed_in": "r²SCAN+U+rVV10 (U = 1 eV on Cr and 1.4 eV on Ti)", "starting_structure": "a calculated one from the Alexandria database"}, "ground_state": {"method": "r²SCAN+U+rVV10", "program": "dft", "energy_above_hull_meV_per_atom": 0}, "notes_on_the_results": {"notes": ["By their coarse meshes of k-points, the list's energies can be several meV off.", "The crystal's strongest bonds, judged by their lengths, formed layers before its relaxation, and now form a three-dimensional network.", "Spins are parallel out to 3.69 Å, and opposed in all of the Cr–Ti pairs at 3.71 Å and in all of the Cr–Cr pairs at 5.03 Å. The spins form alternating (1 −1 1) layers, 3.7 Å apart.", "This is the lowest state found from 17 collinear starts. The list's distances and energies, per Cr or Ti atom, are from rougher runs with fewer k-points, on the structure relaxed from parallel spins. With the two compared states relaxed and with the full k-points, this state lies 4.0 meV per Cr or Ti atom below parallel spins. The list leaves out further states, from +0.4 up.", "The electrons with a U may settle in several states, and this is the lowest that a search found in this cell."]}}